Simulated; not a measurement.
{"step": "CH* + O* → OH* + C*", "face": "Mo(321)", "about": "Part of a network of reactions for the thermal atomic layer deposition of Mo on itself. The slab was cut from the crystal at rev-vdW-DF2's lattice (a = 3.149 Å), and is 8.2 Å thick, with its lowest 45% of atoms held. It has narrow (110) terraces, between close-packed steps. In rev-vdW-DF2's tests of this slab with Cl, CO and an adatom, a finer k-mesh than the energies' moved an energy of adsorption by up to 0.02 eV (0.9%), a wider cell (where the site was the same) by 0.010 eV (0.5%), and more held layers by 0.007 eV (0.4%), where the percentages are of those energies' mean size.", "method": "Plane-wave PAW DFT in our DFT code. rev-vdW-DF2 made the structures and vibrations, from starts that learned potentials proposed, and r²SCAN+rVV10, optB88-vdW and RPBE are single points on those structures. optB88-vdW is close kin to rev-vdW-DF2, so their agreement shows little, and RPBE has no dispersion, so it binds large fragments too weakly. A star marks what is adsorbed. Each fragment is alone in its cell on a clean face, where a film that grows is crowded and rough. Energies are electronic, with no zero-point energy unless they say so. The slab is Mo66, with its lowest 30 atoms held, in a cell of 1.11 nm² by 22.5 Å, with a dipole correction. Its k-mesh is 2×2 shifted for structures and 3×3 for energies, which are extrapolated from a Gaussian smearing of 0.2 eV. Each energy had a search for lower electronic states. rev-vdW-DF2's also tested for a magnet, and the other methods have spin only where it found one. Wavenumbers are with the slab held still, so by the reduced mass the stretch of a bond to one of its atoms is too low, by up to about half where that atom is much the lighter. Reactants and products are each at their lowest found, and apart, from runs that aren't among those timed here. Atoms count as bonded within 1.22 times the sum of their covalent radii plus 0.1 Å, and hollows of different stacking aren't told apart.", "search": "The learned potential PET-MAD began 18 scans and 40 guesses with the bonds half made, and refined the lowest, which it also tried at 24 other places. Another learned potential climbed from 32 copies of the lowest tops. DFT tried 2 of the lowest paths, and a lower one may exist. Moves between sites and conformers are taken to be faster than the step. One calculator jumped between all these structures, which is the likely cause of any warning on its trajectory's energy.", "known_errors": ["Against 15 barriers of small molecules on Ru, Rh, Ir and NiAl, derived from measurements (three are those of functionals that match molecular beams, one of them RPBE), the mean absolute error was 0.41 eV (46% of the mean size) in rev-vdW-DF2, 0.50 (55%) in r²SCAN+rVV10, 0.35 (39%) in optB88-vdW and 0.16 (18%) in RPBE. On average rev-vdW-DF2 put the 7 from the gas 0.56 eV (77%) too low, the 5 splittings on the surface 0.29 eV (31%) too low and the 3 recombinations 0.28 eV (22%) too high. In rev-vdW-DF2, 29 differences between them of over 0.2 eV (0.87 on average) were 58% off, and 86% had the right sign. So rev-vdW-DF2 missed our pass mark (0.2 eV and 25%, with differences under 50% off and 85% right in sign). RPBE met it. Trends between faces are barely tested. No measured case had a halogen, a precursor or a large ligand, or was on Mo or a silicide.", "A random 162 steps were searched again on PET-MAD alone, about three times as hard and from another seed. In rev-vdW-DF2 its top was over 0.1 eV lower (about 14% of a typical barrier) in 24, and that much higher in 11. Only 10 of the lower ones were converged saddles that lead to the products, and those were at most 0.5 eV lower.", "As a test of the program alone, VASP made r²SCAN+rVV10 single points on the same structures for 1099 steps of smaller fragments without spin. Its barriers differed from our DFT code's by a mean 0.004 eV (0.6% of their mean size), and by at most 0.03."], "outcome": "The top is a saddle that was converged on DFT's forces, with a negative curvature along its mode. DFT relaxations from its two sides gave the structures before and after it. Those could stop at 0.05 eV/Å, so either may be a shelf and no true minimum.", "top_above_the_reactants_eV": {"rev-vdW-DF2": 1.28, "r²SCAN+rVV10": 1.31, "optB88-vdW": 1.3, "RPBE": 1.21, "range": "0.10 eV, 8% of their mean size (0.03 eV without RPBE)"}, "reaction_energy_eV": {"rev-vdW-DF2": 0.6, "r²SCAN+rVV10": 0.6, "optB88-vdW": 0.59, "RPBE": 0.46, "range": "0.14 eV, 25% of their mean size (0.01 eV without RPBE)", "signs": "agree"}, "rates": {"about": "By transition-state theory, at kT/h over the highest in free energy of the top and the two sides, with no tunnelling, diffusion or count of equivalent paths. Where two fragments meet, a constant is per site, and is to be multiplied by both coverages. The adsorbate's atoms vibrate harmonically on a rigid slab, with imaginary modes and those under 50 cm⁻¹ raised to that, which understates the entropy of what is loosely bound.", "°C": [200, 300, 400], "forward": {"rev-vdW-DF2_zero_point_change_to_the_top_eV": -0.1, "rev-vdW-DF2_prefactor_over_the_top_at_300_°C_per_s": "8.2e+12", "log10_rate_constant_per_s": {"rev-vdW-DF2": [0.3, 2.5, 4.1], "r²SCAN+rVV10": [-0.1, 2.2, 3.8], "optB88-vdW": [0.1, 2.4, 4.0], "RPBE": [1.0, 3.1, 4.6], "range": [1.1, 0.9, 0.8], "range_without_RPBE": [0.4, 0.3, 0.3]}}, "backward": {"rev-vdW-DF2_zero_point_change_to_the_top_eV": -0.14, "rev-vdW-DF2_prefactor_over_the_top_at_300_°C_per_s": "4.6e+12", "log10_rate_constant_per_s": {"rev-vdW-DF2": [6.9, 7.9, 8.6], "r²SCAN+rVV10": [6.5, 7.6, 8.4], "optB88-vdW": [6.6, 7.7, 8.4], "RPBE": [6.1, 7.3, 8.1], "range": [0.8, 0.6, 0.5], "range_without_RPBE": [0.4, 0.3, 0.2]}}}, "in_rev-vdW-DF2": {"apart": {"CH*": "C to 4 Mo", "O*": "O to 3 Mo", "C*": "C to 4 Mo", "OH*": "O to 2 Mo"}, "along_the_path": {"before": {"eV_against_the_top_on_the_structures_mesh": -1.19, "parting_C1–H2_Å": 1.1, "forming_H2–O3_Å": 2.56, "bonded": "C to 4 Mo; O to 2 Mo"}, "top": {"eV_against_the_top_on_the_structures_mesh": 0.0, "parting_C1–H2_Å": 1.47, "forming_H2–O3_Å": 1.2, "bonded": "C to 4 Mo; O to 2 Mo"}, "after": {"eV_against_the_top_on_the_structures_mesh": -0.6, "parting_C1–H2_Å": 2.81, "forming_H2–O3_Å": 0.98, "bonded": "C to 4 Mo; O to 2 Mo"}}, "at_the_top": {"bonds_to_the_slab_Å": {"C1–Mo(s)": [1.97, 2.06, 2.45, 2.55], "O3–Mo(s)": [2.01, 2.07]}, "own_bonds_Å": {"H2–O3": 1.2}, "bader_charge_e": -1.8, "bader_charges_e": {"C1": -1.18, "H2": 0.46, "O3": -1.08}, "work_function_eV": {"clean": 4.45, "with_it": 4.67}, "d_band_centre_of_the_bonded_atoms_when_clean_eV": -0.2, "largest_move_of_a_slab_atom_Å": 0.09, "wavenumbers_cm-1": "1461i 171 295 327 479 536 692 1031 1204", "structure_Å": "C1 0.00 0.00 0.10; H2 -0.93 -0.59 1.07; O3 -1.82 -1.32 1.39; Mo(s) -1.28 -0.07 -1.51; Mo(s) 0.73 -1.95 -1.36; Mo(s) 1.74 0.49 -0.68; Mo(s) -0.28 2.31 -0.68; Mo(s) -3.29 -0.88 0.09; Mo(s) -1.26 -2.81 0.07"}}, "run_times": ["a search for a fragment's poses with the learned potential PET-MAD (68 atoms): 84 s on 16 vCPUs (Intel Xeon).", "a search for a step's saddles with the learned potential PET-MAD (69 atoms): 900 s on 16 vCPUs (AMD EPYC).", "rev-vdW-DF2 search for a saddle and its ends in our DFT code, with the learned potential PET-MAD choosing the steps (69 atoms): 488 s on 16 vCPUs (AMD EPYC).", "rev-vdW-DF2 relaxation of a slab in our DFT code (66 atoms): 29 s on 16 vCPUs (AMD EPYC).", "rev-vdW-DF2 single point on a slab in our DFT code, with a search for lower electronic states, 3 runs (66 to 69 atoms): 15 to 872 s each on 16 vCPUs (AMD EPYC, Intel Xeon).", "r²SCAN+rVV10 single point on a slab in our DFT code, with a search for lower electronic states, 2 runs (66 to 69 atoms): 109 to 157 s each on 16 vCPUs (AMD EPYC).", "optB88-vdW single point on a slab in our DFT code, with a search for lower electronic states, 2 runs (66 to 69 atoms): 31 to 87 s each on 16 vCPUs (AMD EPYC).", "RPBE single point on a slab in our DFT code, with a search for lower electronic states, 2 runs (66 to 69 atoms): 29 to 36 s each on 16 vCPUs (AMD EPYC).", "searches for saddles and their ends with a learned potential, and not DFT (69 atoms): 13 s on one shared H100.", "rev-vdW-DF2 force constants of an adsorbate by finite differences in our DFT code (69 atoms): 678 s on 16 vCPUs (Intel Xeon)."]}